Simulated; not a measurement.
{"formula": "HfSi", "space_group": "Pnma", "property": "surface energy and work function", "of": {"face": "(1 0 0)", "termination": "Hf, with Si at 0.91 Å beneath it as cut"}, "method": {"name": "r²SCAN on a slab", "program": "dft", "known_error": "In our r²SCAN tests, work functions were 0.2 eV too low on average and up to 0.7 (37 faces of 16 crystals), and five elements' mean surface energies within 21% of measurement; compounds' are untested."}, "notes": ["The surface stress is rough: in our test on one face of a metal, it went from 0.8 to 1.9 N/m with the mesh and the thickness.", "The cut breaks 30.5 Hf–Si (2.70 to 2.88 Å) and 25.4 Hf–Hf (3.38 to 3.67 Å) bonds per nm², for the two new faces together.", "The slab is bare and stoichiometric. A learned potential (PET-OMat) chose its cut and starting positions, from which r²SCAN relaxed it. A reconstruction may have been missed, and no other thickness was tried.", "The values leave out spin–orbit coupling."], "caution": "The crystal's structure or ground state is in some doubt; see the notes after the results.", "values": {"surface_energy_J_per_m2": 2.61, "work_function_eV": 2.72, "tensile_surface_stress_averaged_over_directions_N_per_m": -0.3, "outer_atoms_move_out_from_slab_middle_A": {"Hf": -0.31}}, "structure": {"cell": {"a": 6.872, "b": 3.766, "c": 5.229}, "sites": [["Hf", "4c", 0.1751, 0.25, 0.1256], ["Si", "4c", 0.0433, 0.25, 0.6392]], "relaxed_in": "r²SCAN", "starting_structure": "a measured one from the Crystallography Open Database", "slab": {"atoms": 16, "thickness_A": 13.7, "surface_cell": {"a": 3.77, "b": 5.23, "gamma": 90.0}}}, "ground_state": {"method": "r²SCAN", "program": "dft", "energy_above_hull_meV_per_atom": 0, "magnetic_order": "none"}, "notes_on_the_results": {"notes": ["The remaining notes are on the crystal's structure and ground state.", "Learned potentials relaxed some other structures of this formula and put them higher, and DFT didn't calculate them, so one may still be lower."]}, "run_times": {"this_property": ["The learned potential PET-OMat, screening and relaxations of candidate slabs, 3 runs (at most 112 atoms): from 22 s (1 face) to 2.5 min (13 faces) on 16 vCPUs (AMD EPYC), summing to 3.2 min.", "r²SCAN relaxation in a fixed cell, 3 runs (cell with vacuum): from 2.4 min (40 atoms, 28 k-points, 4 steps) to 3.9 min (24 atoms, 60 k-points, 5 steps) on 16 vCPUs (AMD EPYC), summing to 9.2 min.", "r²SCAN single point, 6 runs: from 9 s (8 atoms, 1,560 k-points) to 2.5 min (40 atoms, 66 k-points, cell with vacuum) on 16 vCPUs (AMD EPYC), summing to 3.9 min.", "Together these used 4.3 vCPU-hours.", "These runs were for 3 cuts of its faces together."]}}